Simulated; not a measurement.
{"formula": "Fe4TeSe3", "space_group": "Amm2", "property": "magnetocrystalline anisotropy and orbital moments", "method": {"name": "r²SCAN with spin–orbit coupling, by second variation with a local stand-in for r²SCAN's exchange–correlation kernel in the spins' response", "program": "dft", "known_error": "On insulators with first-row d³ or high-spin d⁵ ions in our tests, it missed the measured anisotropy by up to 0.35 meV per magnetic atom."}, "notes": ["The finest k-mesh has 360 points, with 193 empty bands and a smearing of 0.05 eV.", "The remaining notes are on the crystal's structure and ground state.", "In square sheets of Fe in tetrahedra, r²SCAN gives moments that are too large, and often a gap. Real crystals with such sheets are mostly metals, with smaller moments or, as in FeSe and LiFeAs, no magnetic order.", "r²SCAN+rVV10 can choose the wrong magnetic order, or give one to a crystal that really has none."], "caution": "Some of these results are doubtful; see the notes after them.", "values": {"anisotropy_constant_MJ_per_m3": null}, "structure": {"cell": {"a": 3.939, "b": 7.865, "c": 11.463}, "sites": [["Fe", "2a", 0, 0, -0.0022], ["Fe", "2a", 0, 0, 0.5], ["Fe", "4e", 0.5, 0.2519, 0.4993], ["Te", "2b", 0.5, 0, 0.3523], ["Se", "2b", 0.5, 0, 0.8735], ["Se", "4d", 0, 0.2496, 0.6232]], "relaxed_in": "r²SCAN+rVV10", "starting_structure": "a calculated one from the Materials Project"}, "ground_state": {"method": "r²SCAN+rVV10", "program": "dft", "energy_above_hull_meV_per_atom": 3, "magnetic_order": "antiferromagnetic"}, "notes_on_the_results": {"notes": ["None of the figures below is given as a value, since r²SCAN gives its sheets of Fe a gap and moments that are probably false, and with those it orders FeTe at ten times its measured temperature.", "Spin–orbit coupling is added to the collinear state by second variation. In r²SCAN the spin moments within atomic spheres are Fe1 ±3.06, Fe2 ±3.02, Fe3 ±3.04 μB. Without spin–orbit coupling, and on a rough k-mesh, the gap is about 0.7 eV.", "The easiest direction comes out as [1 −0.57 0]. Spins along [1 0.44 0] cost 0.153 meV per magnetic atom more, and along c, the hardest, 0.168. The barrier between the first two is K = 0.55 MJ/m³, to within about 0.01 from the k-points and their smearing. In our tests on insulators semilocal functionals have missed by as much as this K, so which direction is easiest is in some doubt. The order has less symmetry than the crystal, and these directions are for one of its domains.", "In meV per magnetic atom, the energy along [1 0.44 0] less that along [1 −0.57 0] is made of −0.002 from spin–orbit coupling in second variation and +0.155 from the dipolar fields of every atom's moment, an anion's too (without a sample's shape). Half the change in each element's spin–orbit energy is Fe −0.047, Te +0.007, Se +0.034. That splits what two elements cause together equally between them, and would add up to the first part if second order were exact.", "Orbital moments within atomic spheres, in second variation, with the spins along [1 −0.57 0] and then along [1 0.44 0], and positive where parallel to the atom's spin: Fe1 0.066 and 0.064; Fe2 0.080 and 0.074; Fe3 0.072 and 0.070 μB.", "The elements' parts nearly cancel, so second variation may be far off a self-consistent result.", "In the calculated order, spins are opposed in half of the Fe1–Fe3 pairs at 2.77 Å and in half of the Fe2–Fe3 pairs at 2.79 Å. An element's sites are numbered as they come in the structure. The real crystal's pattern can be another.", "The remaining notes are on the crystal's structure and ground state.", "In its magnetic order, a distortion strains the crystal by up to 2.8% and shifts atoms by up to 0.02 Å, which is averaged out in the structure that is given."]}, "run_times": {"this_property": ["r²SCAN single point with force-theorem magnetic anisotropy, 2 runs (16 atoms, 45 k-points, spin-polarised): 96 s and 9.1 min (360-point k-mesh for the non-self-consistent bands) on 16 vCPUs (AMD EPYC).", "pymatgen, Ewald sums of magnetic dipoles: 1 s on 4 vCPUs (Intel Xeon).", "Together these used 2.8 vCPU-hours."]}}